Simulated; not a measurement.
{"material": "Ag(001) on PtSi(011) (MnP structure)", "family": "metal films on silicides and a germanide", "design": {"metal": "Ag(001)", "substrate": "PtSi(011)"}, "interface": "Ag(001) on PtSi(011) (MnP structure)", "metal_structure": "fcc", "model": "A clean film on a clean face, at 0 K. It is strained to a common cell with at least six of its atoms to a layer, and never to a smaller one or a multiple of that, even where the two lattices match, so it usually meets the face at many different sites. The work of adhesion is the work to part them, or twice the metal's surface energy if that is less. The contact angle follows from it by the Young–Dupré equation.", "method": "r²SCAN+rVV10 with PAW at 450 eV, in the DFT code. The learned potential PET-MAD searched for the face's reconstruction and the film's placing, and DFT relaxed the lowest that it found, with the ceramic's lower half held and the film's outer layers rigid. There is no dipole correction. Each material's crystal and surface energy, and an insulator's band edges, were calculated once beforehand, and aren't among this design's timed runs.", "check_against_measurements": {"summary": "No measurement of wetting was found for these crystals, so the values are unchecked. On insulating oxides and halides, the same method's changes were 0.73 J/m² off, against 0.84 for predicting none.", "properties": {}}, "work_of_adhesion_J_per_m2": 2.12, "work_to_part_J_per_m2": 2.12, "work_to_part_before_sides_relax_J_per_m2": 2.21, "work_to_part_by_PET_MAD_J_per_m2": 1.66, "given_back_as_sides_relax_J_per_m2": {"film": 0.05, "ceramic": 0.03}, "contact_angle_degrees": 50, "metal_surface_energy_J_per_m2": 1.29, "ceramic_surface_energy_mean_of_both_faces_J_per_m2": 1.5, "first_layer_above_highest_ceramic_atom_angstrom": 1.77, "first_layer_to_nearest_ceramic_atom": {"Ag–Si": {"least_angstrom": 2.45, "mean_angstrom": 2.64, "film_atoms": 14, "film_atoms_near_the_least": 11, "near_means_within_angstrom": 0.35}, "Ag–Pt": {"least_angstrom": 2.85, "mean_angstrom": 3.06, "film_atoms": 14, "film_atoms_near_the_least": 12, "near_means_within_angstrom": 0.35}}, "in_the_top_angstrom_of_a_cell_of_the_bare_face": "2 Si and 2 Pt", "area_angstrom2": 116.6, "film_principal_strains": [0.0257, -0.022], "angle_as_laid_between_film_shortest_in_plane_bond_and_face_shortest_repeat_degrees": 31.8, "k_mesh": [3, 2, 1], "crystals": ["PtSi is indexed in Pnma, with a = 5.602 Å, b = 3.598 Å, c = 5.934 Å, as DFT relaxed it. It started from the Crystallography Open Database's entry 2106969, which PET-MAD relaxed first."], "structure_relaxed_by_PET_MAD": {"cell_angstrom": [[5.602, 6.94, 0.0], [-11.204, 6.94, 0.0], [0.0, 0.0, 27.06]], "elements": ["Si", "Si", "Si", "Si", "Si", "Si", "Pt", "Pt", "Pt", "Pt", "Pt", "Pt", "Pt", "Pt", "Pt", "Pt", "Pt", "Pt", "Si", "Si", "Si", "Si", "Si", "Si", "Si", "Si", "Si", "Si", "Si", "Si", "Pt", "Pt", "Pt", "Pt", "Pt", "Pt", "Pt", "Pt", "Pt", "Pt", "Pt", "Pt", "Si", "Si", "Si", "Si", "Si", "Si", "Si", "Si", "Si", "Si", "Si", "Si", "Pt", "Pt", "Pt", "Pt", "Pt", "Pt", "Pt", "Pt", "Pt", "Pt", "Pt", "Pt", "Si", "Si", "Si", "Si", "Si", "Si", "Ag", "Ag", "Ag", "Ag", "Ag", "Ag", "Ag", "Ag", "Ag", "Ag", "Ag", "Ag", "Ag", "Ag", "Ag", "Ag", "Ag", "Ag", "Ag", "Ag", "Ag", "Ag", "Ag", "Ag", "Ag", "Ag", "Ag", "Ag", "Ag", "Ag", "Ag", "Ag", "Ag", "Ag", "Ag", "Ag", "Ag", "Ag", "Ag", "Ag", "Ag", "Ag", "Ag", "Ag", "Ag", "Ag", "Ag", "Ag", "Ag", "Ag", "Ag", "Ag", "Ag", "Ag", "Ag", "Ag"], "positions_angstrom": [[-3.781, 9.921, 5.501], [1.821, 2.981, 5.501], [-3.781, 2.981, 5.501], [-10.222, 6.449, 5.5], [0.982, 6.449, 5.5], [-4.62, 6.449, 5.5], [-2.814, 11.982, 6.463], [2.788, 5.042, 6.463], [-2.814, 5.042, 6.463], [-5.586, 8.509, 6.464], [0.016, 1.569, 6.464], [0.016, 8.509, 6.464], [-5.563, 4.416, 6.581], [-5.563, 11.356, 6.581], [0.04, 4.416, 6.581], [-2.838, 7.888, 6.579], [-8.44, 7.888, 6.579], [2.764, 7.888, 6.579], [-1.79, 9.931, 7.358], [-7.392, 9.931, 7.358], [-1.79, 2.991, 7.358], [-6.612, 6.46, 7.358], [4.593, 6.46, 7.358], [-1.009, 6.46, 7.358], [-3.863, 11.59, 8.529], [1.74, 4.65, 8.529], [-3.863, 4.65, 8.529], [-4.541, 8.12, 8.53], [-10.143, 8.12, 8.53], [1.061, 8.12, 8.53], [-8.436, 6.689, 9.333], [2.769, 6.689, 9.333], [-2.833, 6.689, 9.333], [-5.57, 10.158, 9.333], [0.032, 3.218, 9.333], [0.032, 10.158, 9.333], [-5.636, 6.13, 9.622], [-5.628, 13.071, 9.626], [-0.033, 6.123, 9.617], [-2.768, 9.595, 9.618], [-8.371, 9.593, 9.618], [-2.765, 2.652, 9.62], [-7.377, 4.705, 10.484], [-7.364, 11.64, 10.458], [-1.761, 4.696, 10.477], [-1.035, 8.169, 10.49], [-6.653, 8.164, 10.519], [-1.033, 1.226, 10.518], [-9.405, 6.407, 11.652], [1.789, 6.402, 11.61], [-3.802, 6.413, 11.621], [-4.609, 9.876, 11.63], [0.982, 2.918, 11.661], [-4.6, 2.931, 11.624], [-2.772, 8.475, 12.426], [-8.368, 8.447, 12.455], [2.829, 8.46, 12.435], [-5.646, 11.939, 12.413], [-0.035, 5.0, 12.451], [-5.628, 5.006, 12.396], [0.018, 7.83, 12.624], [-5.59, 7.847, 12.658], [0.001, 0.89, 12.684], [-2.814, 11.302, 12.624], [2.784, 4.351, 12.568], [-2.812, 4.359, 12.605], [-7.392, 6.417, 13.545], [3.712, 6.396, 13.466], [-1.826, 6.447, 13.438], [-0.959, 9.937, 13.449], [-6.573, 9.964, 13.521], [-1.017, 2.976, 13.513], [-5.126, 5.87, 15.17], [-6.721, 8.286, 15.448], [2.873, 3.826, 15.372], [0.491, 2.368, 15.416], [-1.155, 4.884, 15.378], [-2.835, 7.466, 15.435], [-4.391, 9.912, 15.116], [-5.958, 12.361, 15.333], [1.319, 6.306, 15.058], [-0.289, 8.734, 15.481], [-1.953, 11.302, 15.426], [-9.188, 6.89, 15.291], [3.617, 7.935, 15.437], [-3.602, 3.391, 15.219], [-5.526, 3.887, 17.416], [-7.143, 6.339, 17.457], [-8.747, 8.834, 17.46], [0.059, 0.398, 17.458], [-1.571, 2.932, 17.463], [-3.185, 5.382, 17.395], [-4.755, 7.863, 17.445], [-6.332, 10.337, 17.437], [0.867, 4.402, 17.4], [-0.732, 6.813, 17.448], [-2.374, 9.368, 17.464], [-3.968, 11.822, 17.401], [3.237, 5.871, 17.42], [1.662, 8.324, 17.447], [-5.15, 5.868, 19.522], [-6.751, 8.347, 19.522], [2.853, 3.886, 19.522], [0.452, 2.398, 19.522], [-1.148, 4.877, 19.522], [-2.749, 7.356, 19.522], [-4.35, 9.834, 19.522], [-5.95, 12.313, 19.522], [1.252, 6.364, 19.522], [-0.348, 8.843, 19.522], [-1.949, 11.321, 19.522], [-9.152, 6.86, 19.522], [3.653, 7.851, 19.522], [-3.549, 3.39, 19.522], [-5.55, 3.886, 21.56], [-7.151, 6.364, 21.56], [-8.751, 8.843, 21.56], [0.052, 0.416, 21.56], [-1.549, 2.894, 21.56], [-3.149, 5.373, 21.56], [-4.75, 7.851, 21.56], [-6.35, 10.33, 21.56], [0.852, 4.381, 21.56], [-0.748, 6.86, 21.56], [-2.349, 9.338, 21.56], [-3.95, 11.817, 21.56], [3.253, 5.868, 21.56], [1.653, 8.347, 21.56]]}, "structure_relaxed_by_DFT": {"cell_angstrom": [[5.602, 6.94, 0.0], [-11.204, 6.94, 0.0], [0.0, 0.0, 27.06]], "elements": ["Si", "Si", "Si", "Si", "Si", "Si", "Pt", "Pt", "Pt", "Pt", "Pt", "Pt", "Pt", "Pt", "Pt", "Pt", "Pt", "Pt", "Si", "Si", "Si", "Si", "Si", "Si", "Si", "Si", "Si", "Si", "Si", "Si", "Pt", "Pt", "Pt", "Pt", "Pt", "Pt", "Pt", "Pt", "Pt", "Pt", "Pt", "Pt", "Si", "Si", "Si", "Si", "Si", "Si", "Si", "Si", "Si", "Si", "Si", "Si", "Pt", "Pt", "Pt", "Pt", "Pt", "Pt", "Pt", "Pt", "Pt", "Pt", "Pt", "Pt", "Si", "Si", "Si", "Si", "Si", "Si", "Ag", "Ag", "Ag", "Ag", "Ag", "Ag", "Ag", "Ag", "Ag", "Ag", "Ag", "Ag", "Ag", "Ag", "Ag", "Ag", "Ag", "Ag", "Ag", "Ag", "Ag", "Ag", "Ag", "Ag", "Ag", "Ag", "Ag", "Ag", "Ag", "Ag", "Ag", "Ag", "Ag", "Ag", "Ag", "Ag", "Ag", "Ag", "Ag", "Ag", "Ag", "Ag", "Ag", "Ag", "Ag", "Ag", "Ag", "Ag", "Ag", "Ag", "Ag", "Ag", "Ag", "Ag", "Ag", "Ag"], "positions_angstrom": [[-3.781, 9.921, 5.501], [1.821, 2.981, 5.501], [-3.781, 2.981, 5.501], [-10.222, 6.449, 5.5], [0.982, 6.449, 5.5], [-4.62, 6.449, 5.5], [-2.814, 11.982, 6.463], [2.788, 5.042, 6.463], [-2.814, 5.042, 6.463], [-5.586, 8.509, 6.464], [0.016, 1.569, 6.464], [0.016, 8.509, 6.464], [-5.563, 4.416, 6.581], [-5.563, 11.356, 6.581], [0.04, 4.416, 6.581], [-2.838, 7.888, 6.579], [-8.44, 7.888, 6.579], [2.764, 7.888, 6.579], [-1.79, 9.931, 7.358], [-7.392, 9.931, 7.358], [-1.79, 2.991, 7.358], [-6.612, 6.46, 7.358], [4.593, 6.46, 7.358], [-1.009, 6.46, 7.358], [-3.863, 11.59, 8.529], [1.74, 4.65, 8.529], [-3.863, 4.65, 8.529], [-4.541, 8.12, 8.53], [-10.143, 8.12, 8.53], [1.061, 8.12, 8.53], [-8.436, 6.689, 9.333], [2.769, 6.689, 9.333], [-2.833, 6.689, 9.333], [-5.57, 10.158, 9.333], [0.032, 3.218, 9.333], [0.032, 10.158, 9.333], [-5.638, 6.13, 9.606], [-5.635, 13.074, 9.61], [-0.037, 6.126, 9.609], [-2.767, 9.598, 9.611], [-8.368, 9.592, 9.612], [-2.765, 2.654, 9.61], [-7.362, 4.702, 10.468], [-7.354, 11.633, 10.445], [-1.748, 4.69, 10.467], [-1.053, 8.167, 10.474], [-6.663, 8.16, 10.502], [-1.051, 1.224, 10.498], [-9.393, 6.432, 11.632], [1.795, 6.42, 11.603], [-3.802, 6.442, 11.614], [-4.625, 9.895, 11.622], [0.965, 2.933, 11.643], [-4.606, 2.955, 11.615], [-2.786, 8.504, 12.426], [-8.384, 8.467, 12.453], [2.824, 8.488, 12.431], [-5.643, 11.963, 12.388], [-0.031, 5.011, 12.445], [-5.624, 5.022, 12.396], [0.028, 7.844, 12.577], [-5.596, 7.864, 12.609], [0.001, 0.908, 12.622], [-2.826, 11.326, 12.57], [2.766, 4.364, 12.532], [-2.822, 4.394, 12.572], [-7.395, 6.43, 13.515], [3.724, 6.401, 13.436], [-1.807, 6.474, 13.413], [-0.979, 9.945, 13.42], [-6.578, 9.986, 13.489], [-1.037, 2.984, 13.492], [-5.144, 5.852, 15.16], [-6.706, 8.292, 15.387], [2.865, 3.846, 15.333], [0.496, 2.372, 15.358], [-1.122, 4.901, 15.333], [-2.844, 7.443, 15.406], [-4.378, 9.851, 15.083], [-5.901, 12.341, 15.278], [1.318, 6.313, 15.035], [-0.267, 8.745, 15.436], [-2.011, 11.318, 15.37], [-9.186, 6.924, 15.249], [3.614, 7.93, 15.39], [-3.568, 3.404, 15.191], [-5.539, 3.897, 17.326], [-7.148, 6.345, 17.374], [-8.743, 8.838, 17.382], [0.063, 0.398, 17.371], [-1.562, 2.93, 17.384], [-3.179, 5.37, 17.328], [-4.761, 7.854, 17.378], [-6.33, 10.338, 17.353], [0.87, 4.405, 17.337], [-0.731, 6.824, 17.382], [-2.377, 9.367, 17.385], [-3.972, 11.816, 17.342], [3.247, 5.874, 17.338], [1.667, 8.332, 17.382], [-5.151, 5.87, 19.409], [-6.751, 8.348, 19.409], [2.852, 3.887, 19.409], [0.452, 2.4, 19.409], [-1.149, 4.878, 19.409], [-2.75, 7.357, 19.409], [-4.35, 9.836, 19.409], [-5.951, 12.314, 19.409], [1.252, 6.366, 19.409], [-0.349, 8.844, 19.409], [-1.95, 11.323, 19.409], [-9.152, 6.861, 19.409], [3.653, 7.853, 19.409], [-3.55, 3.391, 19.409], [-5.551, 3.887, 21.447], [-7.152, 6.366, 21.447], [-8.752, 8.844, 21.447], [0.051, 0.417, 21.447], [-1.549, 2.896, 21.447], [-3.15, 5.374, 21.447], [-4.751, 7.853, 21.447], [-6.351, 10.331, 21.447], [0.852, 4.383, 21.447], [-0.749, 6.861, 21.447], [-2.35, 9.34, 21.447], [-3.95, 11.818, 21.447], [3.252, 5.87, 21.447], [1.652, 8.348, 21.447]]}, "run_times": ["search of a film's placings with PET-MAD (128 atoms): 73 s on 16 vCPUs (AMD EPYC).", "r²SCAN+rVV10 relaxation of a slab, 5 runs (56 to 128 atoms): 50 to 224 s each on 16 vCPUs (AMD EPYC, Intel Xeon)."]}